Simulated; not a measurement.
{"formula": "CaLa3Ga4", "space_group": "P4/mmm", "property": "relaxed structure and formation energy", "method": {"name": "r²SCAN", "program": "dft", "known_error": "On alloys and other crystals with few anions or none in our tests, it missed measured formation enthalpies by 0.05 eV per atom and volumes by 1.5% on average. Its competing phases and elements may have used any of our builds. Put on one zero, their energies agreed within 0.13 meV per atom in nine of ten, but about one magnetic run in fifty ended in another state."}, "notes": ["A learned potential took the relaxation's first steps, and DFT finished it. No distortion of lower symmetry was looked for, except any that an order of spins or orbitals brings, so the crystal may be unstable against one.", "The hull is built from a list of measured and predicted phases of these elements, in the same method. Most of those were relaxed by a learned potential and then loosely by DFT, which in a few left the potential's cell as it was.", "The states at the Fermi level are averaged over about 0.1 eV.", "A label such as La1 counts that element's sites, in the structure's order.", "The formation energy is relative to fcc Ca, double hcp La and α-Ga.", "Our list of phases has no other structure of this formula, so none was compared."], "structure": {"cell": {"a": 5.277, "c": 7.559}, "sites": [["Ca", "1a", 0, 0, 0], ["La", "1b", 0, 0, 0.5], ["La", "1c", 0.5, 0.5, 0], ["La", "1d", 0.5, 0.5, 0.5], ["Ga", "4i", 0, 0.5, 0.2433]], "relaxed_in": "r²SCAN", "before_relaxation": {"source": "a calculated one from the Alexandria database", "space_group": "P4/mmm", "cell": {"a": 5.284, "c": 7.559}, "sites": [["Ca", "1a", 0, 0, 0], ["La", "1b", 0, 0, 0.5], ["La", "1c", 0.5, 0.5, 0], ["La", "1d", 0.5, 0.5, 0.5], ["Ga", "4i", 0, 0.5, 0.2436]]}}, "values": {"formation_energy_eV_per_atom": -0.584, "energy_above_hull_meV_per_atom": 89, "cohesive_energy_eV_per_atom": 3.74, "band_gap_eV": 0.0, "states_at_fermi_level_per_eV_per_atom": 0.66, "unenhanced_sommerfeld_coefficient_mJ_per_K2_per_mol_of_atoms": 1.57, "density_g_per_cm3": 5.8, "volume_Å3_per_atom": 26.31, "magnetic_order": "none", "dimensions_of_bonding": 3, "is_polar": false, "nearest_neighbours_Å": {"Ca–Ga": 3.22, "La–Ga": 3.22}, "neighbours": {"Ca": "8 Ga at 3.22 Å and 6 La (4 at 3.73 and 2 at 3.78 Å)", "La1": "8 Ga at 3.28 Å, 4 La at 3.73 Å and 2 Ca at 3.78 Å", "La2": "8 Ga at 3.22 Å, 4 Ca at 3.73 Å and 2 La at 3.78 Å", "La3": "8 Ga at 3.28 Å and 6 La (4 at 3.73 and 2 at 3.78 Å)", "Ga": "2 Ca at 3.22 Å and 6 La (2 at 3.22 and 4 at 3.28 Å)"}, "shortest_distances_of_other_pairs_Å": {"Ga–Ga": 3.68}, "lowest_mixture_of_other_formulas": [{"formula": "La2Ga3", "space_group": "Cmcm", "share_of_atoms": 0.625, "formation_energy_eV_per_atom": -0.768, "structure_is_from": "Alexandria"}, {"formula": "CaLaGa", "space_group": "P6_3/mmc", "share_of_atoms": 0.375, "formation_energy_eV_per_atom": -0.516, "structure_is_from": "Alexandria"}], "energy_above_that_mixture_meV_per_atom": 89}, "notes_on_the_results": {"notes": ["No lower state came from starting with parallel or opposed spins."]}, "run_times": {"relaxation_and_ground_state": ["The learned potential PET-MAD, first guess at the structure, which DFT may not use (8 atoms): 17 s on 4 vCPUs (AMD EPYC).", "r²SCAN single point, 11 runs: from 8 s (8 atoms, 150 k-points, light settings) to 24 s (16 atoms, 100 k-points, spin-polarised, light settings) on 4 vCPUs (AMD EPYC), summing to 2.5 min.", "r²SCAN single point, 2 runs (16 atoms, spin-polarised, light settings): 9 s (75 k-points) and 14 s (96 k-points) on 16 vCPUs (AMD EPYC).", "r²SCAN relaxation (8 atoms, 245 k-points, 4 steps): 7 s on 16 vCPUs (AMD EPYC).", "r²SCAN single point with band energies (8 atoms, 216 k-points, bands at 123 k-points): 13 s on 16 vCPUs (AMD EPYC).", "Together these used 23 vCPU-minutes."]}}